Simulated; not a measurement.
{"property": "capture of carriers at a defect's level", "host": "Hf₀.₅Zr₀.₅O₂ in hafnia's polar orthorhombic form, with Hf and Zr in alternate (001) planes", "formula": "HfZrO4", "space_group": "Pc", "defect": "Mg on a site of Hf next to W on a site of Hf", "symbol": "Mg_Hf–W_Hf", "level": "(+3/+2)", "method": "Every value is calculated by DFT, and not measured, in our plane-wave PAW DFT code. Each is under its method's name: the screened hybrid HSE06; DD-r²SCAN, which is r²SCAN with a share of 1/ε∞ = 0.205 of unscreened exact exchange; the middle-range hybrid HISS; or plain r²SCAN, whose gap is too narrow. The cell has 144 sites, on r²SCAN's lattice, with one mean-value k-point and smooth cutoffs centred on 510 eV (HSE06 and HISS) and 540 eV (DD-r²SCAN and r²SCAN). Each charge's start came from a search of many sites, shapes and spins in r²SCAN and HSE06, on an earlier build. HSE06 relaxed those starts. To find two states that a downhill path joins, one charge's structure is then given the other charge and relaxed. Each method relaxed both states at those spins, and followed each along the line through the minima, with closed shells kept unpolarised. Lower electronic states were searched for at both minima's structures, and not at the other points. The points take a looser SCF tolerance than the default, which moved a test's energy by under 0.2 meV. Where the carrier leaves its orbital on the defect, the difference of the two curves is extended as a straight line. Levels have Kumagai and Oba's correction (Phys. Rev. B 89, 195205), and count from that method's own band edges. The ions beyond the cell are added, as a second vibration that a point charge displaces, to the relaxation energies, Huang–Rhys factors, light, barriers and cross-sections. Cross-sections follow Alkauskas, Yan and Van de Walle (Phys. Rev. B 90, 075202), on each method's anharmonic curves. All take HSE06's electron–phonon coupling with the bands within 26 meV of the edge, uncorrected for the cell's charge, and a point charge's Sommerfeld factor at HSE06's harmonic mean mass. That analysis is by our own code. There is no spin–orbit coupling, dispersion term, vibrational entropy or narrowing of the gap by vibrations.", "lab_check": {"result": "This kind missed most of the marks that were set before it was compared with measurements. Only its levels passed. The figures are HSE06's, mostly for Si, Ge and GaN, and no gate oxide or silicon nitride was checked.", "levels": "Passed in HSE06 and DD-r²SCAN, and missed in the other two. 55 of 57 were found, and missed by 0.13 eV on average (10% of the gap), and by up to 0.67. DD-r²SCAN's missed by 0.13, HISS's by 0.18 and r²SCAN's by 0.28. Differences within a host missed by 0.14 eV, which is 90% of their mean size, though those over 0.2 eV had the right sign in 93% of pairs. The only three in oxides (Ga₂O₃ and ZnO) were all about 0.4 eV too shallow (34 to 71% of their depth). HSE06's gaps of GaN and AlN are 8% too narrow, and the other hybrids' 5 to 16% too wide. Oxides' gaps may be further off.", "relaxation_energies": "Missed. 20 were too large by 0.17 eV on average (53% of the measured mean), as an offset and not a factor, and the other hybrids' were larger still. In GaN about 0.07 eV of that comes from how the measured ones are defined. Changes within a host were good to 28%, and those over 0.1 eV had the right sign in 96% of pairs. Ten phonon energies were 37% too low, largely as they leave out the ions beyond the cell.", "light": "Missed. All 16 energies were too low, by 0.45 eV on average (17%; DD-r²SCAN's missed by 12% and HISS's by 11%) and by up to 1.3 in ZnO, though changes over 0.2 eV within a host all had the right sign. Ten widths in GaN were within 11% on average, but their order was unreliable.", "cross_sections": "Missed badly. 30 of 44 got a value. The 16 that release under three times their relaxation energy were off by a median factor of 10, and by up to 10⁵. The other 14 were off by a median factor of about 6,000, and by up to 10¹⁰ or more, nearly all too low, as were all 7 at attractive centres.", "barriers": "Missed. The cross-sections' own had a value for only 11, which missed by 0.02 eV on average, or as much as their size. Of the 16 classical barriers on the curves, 8 were under 0.1 eV, and the rest were 0.12 to 2.3 eV. So a high barrier or a small cross-section here doesn't show that the real capture is slow."}, "known_error": "A random sample, of 69 levels of 25 defects, was repeated in HSE06 in a cell about twice as large, at one k-point. In gaps over 2 eV the levels moved by 0.3% of the gap on average, the relaxation energies by 1.5% of their mean and the barriers by 5% of theirs. In narrower gaps those were 1.3%, 7% and 27%, the last mostly in a few cases. Cross-sections typically moved under twofold, but at worst by over 10⁵ (in Ge). By the later, fuller set of those repeats, about one in nine distances between the minima, and one in seven Huang–Rhys factors, moved by 10% or more. Searching 26 crossings in all coordinates changed their barriers by about 20% of their mean, and lowered 5 by over 0.1 eV. In a small cell, VASP's HSE06 repeated 172 sums of the two relaxation energies to 0.3% of their mean in the wider gaps, and to 0.5% in the narrower. In one more it ended in another electronic state, and was 55% higher. A barrier that rests on an extended curve is rough. Searching 61 defects again, with three times the random moves, found a lower state at 7 of their 183 stable charges (4%).", "definitions": "Q is the mass-weighted distance along the straight line from the higher charge's minimum (x = 0) to the lower's (x = 1). A charge's relaxation energy is its energy at the other's structure above its own minimum. Its phonon energy is from the cell's curvature along Q about that minimum, and its Huang–Rhys factor counts the phonons in its relaxation. A barrier on the curves is the least classical energy at which the two states meet, with the carrier at its band's edge. Tunnelling or a crossing off the line can make a real activation energy far lower, and a repulsive centre's field adds to it. Marcus's is (released − λ)²/4λ, for the mean relaxation energy λ, where the two are within twofold. A capture is inverted if it releases more than the final charge's relaxation energy. Light's energies are vertical ones, between the level and that band's edge. They're given where they lie in the gap and both charges keep the carrier on the defect, and don't show that it glows. A width is at half height, for a Gaussian. It takes one vibration along the line for all those in the cell, and so is narrower than they would give wherever soft and stiff ones both take part. A cross-section is for direct capture by many phonons alone, into one final structure, and is the coefficient over √(3kT/m), with the density-of-states mass. It leaves out capture through excited or hydrogen-like states, other vibrations, Auger capture and light, so a real one can be far larger. The carrier is taken to be in its band, though many oxides trap holes by themselves. A host's atom between the sites, with an empty site beside it, has sometimes just swung aside by about 1 Å, with its bonds whole. A small v is a vacancy.", "notes_with_values_in_HSE06_unless_they_name_another_method": ["In this host HSE06 traps a hole with no defect, about 0.35 eV from its band's edge. So a defect binds one only by as much as its level is deeper than that.", "Some of these results are doubtful; see the notes after them."], "band_gap_eV": {"HSE06": 5.62, "DD-r²SCAN": 6.33, "HISS": 6.49, "r²SCAN": 4.47}, "level_above_valence_band_eV": {"HSE06": 0.54, "DD-r²SCAN": 0.97, "HISS": 1.12, "r²SCAN": -0.1}, "distance_between_the_minima_u½Å": {"HSE06": 2.75, "DD-r²SCAN": 2.83, "HISS": 2.92, "r²SCAN": 2.27}, "longest_move_of_an_atom_Å": {"HSE06": 0.21, "DD-r²SCAN": 0.22, "HISS": 0.24, "r²SCAN": 0.16}, "part_of_each_relaxation_energy_from_ions_beyond_the_cell_eV": 0.29, "states": [{"charge": 3, "net_spin_μB": 1, "structure_in_HSE06": "One Mg lies on a 7-fold site of Hf, with 7 O at 2.01 to 2.40 Å. One W lies on a 7-fold site of Hf, with 6 O at 1.81 to 2.17 Å. Those two atoms are 3.67 Å apart. Of the host's other atoms, these have drawn together: O–O from 2.79 to 1.46 Å.", "relaxation_is_a_rough_one_from_an_extended_curve_in": "HSE06, DD-r²SCAN and r²SCAN", "relaxation_energy_eV": {"HSE06": 1.16, "DD-r²SCAN": 1.32, "HISS": 1.5, "r²SCAN": 0.75}, "phonon_energy_meV": {"HSE06": 33, "DD-r²SCAN": 33, "HISS": 34, "r²SCAN": 29}, "Huang_Rhys_factor": {"HSE06": 30.0, "DD-r²SCAN": 35.0, "HISS": 39.0, "r²SCAN": 20.0}}, {"charge": 2, "net_spin_μB": 0, "structure_in_HSE06": "One Mg lies on a 7-fold site of Hf, with 7 O at 2.00 to 2.52 Å. One W lies on a 7-fold site of Hf, with 6 O at 1.81 to 2.16 Å. Those two atoms are 3.72 Å apart. Of the host's other atoms, these have drawn together: O–O from 2.79 to 1.46 Å.", "relaxation_energy_eV": {"HSE06": 1.45, "DD-r²SCAN": 1.52, "HISS": 1.61, "r²SCAN": 1.13}, "phonon_energy_meV": {"HSE06": 39, "DD-r²SCAN": 39, "HISS": 39, "r²SCAN": 39}, "Huang_Rhys_factor": {"HSE06": 33.0, "DD-r²SCAN": 35.0, "HISS": 37.0, "r²SCAN": 25.0}}], "electron_capture": {"reaction": "Mg_Hf–W_Hf(+3) + e⁻ → Mg_Hf–W_Hf(+2)", "centre": "attractive", "energy_released_eV": {"HSE06": 5.08, "DD-r²SCAN": 5.37, "HISS": 5.38, "r²SCAN": 4.56}, "barrier_rests_on_an_extended_curve_in": "r²SCAN", "barrier_on_the_curves_eV": {"HSE06": "over 2.5", "DD-r²SCAN": "over 2.5", "HISS": "over 2.5", "r²SCAN": "over 2.5"}, "Marcus's_barrier_eV": {"HSE06": "over 2.5", "DD-r²SCAN": "over 2.5", "HISS": 2.36, "r²SCAN": "over 2.5"}, "emitted_light_eV": {"HSE06": 3.63, "DD-r²SCAN": 3.85, "HISS": 3.77, "r²SCAN": 3.43}, "its_width_at_0_K_eV": {"HSE06": 0.59, "DD-r²SCAN": 0.6, "HISS": 0.61, "r²SCAN": 0.58}, "doubts_on_the_cross_section": "In HSE06 the capture releases over three times its relaxation energy, where one vibration gives far too little, and other routes usually take over. An attractive centre often captures much faster through its hydrogen-like states.", "direct_multiphonon_cross_section_at_300_K_cm²": {"HSE06": "under 1e-24", "DD-r²SCAN": "under 1e-24", "HISS": "under 1e-24", "r²SCAN": "under 1e-24"}, "in_HSE06": {"coupling_eV_per_u½Å": 0.012, "coupling_taken_at": "Mg_Hf–W_Hf(+3)", "Sommerfeld_factor_at_300_K": 28.0}}, "hole_capture": {"reaction": "Mg_Hf–W_Hf(+2) + h⁺ → Mg_Hf–W_Hf(+3)", "centre": "repulsive", "energy_released_eV": {"HSE06": 0.54, "DD-r²SCAN": 0.97, "HISS": 1.12, "r²SCAN": -0.1}, "barrier_rests_on_an_extended_curve_in": "DD-r²SCAN and r²SCAN", "barrier_on_the_curves_eV": {"DD-r²SCAN": 0.03, "HISS": 0.03}, "Marcus's_barrier_eV": {"HSE06": 0.11, "DD-r²SCAN": 0.04, "HISS": 0.03, "r²SCAN": 0.29}, "absorbed_light_that_frees_the_carrier_eV": {"HSE06": 1.99, "DD-r²SCAN": 2.48, "HISS": 2.73, "r²SCAN": 1.04}, "direct_multiphonon_cross_section_at_300_K_cm²": {"HSE06": 7.4e-19, "DD-r²SCAN": 1.2e-17, "HISS": 1.1e-17, "r²SCAN": 5.6e-22}, "its_range_among_the_hybrids_in_decades": 1.2, "in_HSE06": {"coupling_eV_per_u½Å": 0.053, "coupling_taken_at": "Mg_Hf–W_Hf(+3)", "Sommerfeld_factor_at_300_K": 0.00048, "coefficient_at_300_K_cm³_per_s": 5.5e-12, "cross_section_cm²": {"150 K": 2.1e-20, "450 K": 4.5e-18}, "its_activation_energy_near_300_K_eV": 0.12}}, "agreement_between_methods": {"the_level_lies": {"in the gap's lower half": "HSE06, DD-r²SCAN and HISS", "outside the gap": "r²SCAN"}, "the_lower_barrier_on_the_curves_is": {"the hole's": "HSE06, DD-r²SCAN, HISS and r²SCAN"}, "the_electron's_capture_is": {"inverted": "HSE06, DD-r²SCAN, HISS and r²SCAN"}, "the_hole's_capture_is": {"not inverted": "HSE06, DD-r²SCAN, HISS and r²SCAN"}, "range_of_λ_among_the_hybrids_as_percent_of_its_mean": 18}, "atoms_in_HSE06": {"orbital_that_takes_the_carrier": "By Löwdin's projections at x = 0.5 and one k-point, which can make like atoms differ, it has 65% on O9 (mostly p), 9% on O13 (mostly p) and 7% on O7 (mostly p), and 4% on the half of the atoms that is furthest from the defect.", "bonds_and_near_distances_that_change_most_Å_from_+3_to_+2": ["O12–Mg1 2.265 → 2.521", "Zr1–O9 2.262 → 2.030", "O9–Hf2 2.285 → 2.098", "O14–Zr1 2.235 → 2.396", "Hf2–O16 2.068 → 2.154", "O13–Hf1 2.188 → 2.110"], "columns": "atom | place at x = 0, in Å from the defect's middle | move to x = 1, in Å | moments at x = 0 and 1, in μB | Bader charges likewise", "nearest_atoms": ["Mg1 | 1.41 1.17 0.00 | -0.10 0.17 -0.08 | 0.01 0.00 | 1.77 1.77", "W1 | -1.41 -1.17 0.00 | -0.01 0.00 0.00 | 0.00 0.00 | 3.20 3.19", "O1 | -2.27 -2.63 -0.62 | 0.00 -0.01 0.01 | 0.00 0.00 | -1.18 -1.18", "O2 | -0.49 0.11 -1.02 | -0.03 0.00 0.01 | 0.01 0.00 | -1.25 -1.25", "O3 | -0.82 -1.84 1.67 | 0.00 0.01 0.00 | 0.00 0.00 | -1.26 -1.27", "O4 | -2.25 0.08 1.17 | -0.01 0.00 0.01 | 0.00 0.00 | -1.26 -1.27", "O5 | 0.25 -2.09 -0.57 | -0.01 0.00 0.00 | 0.00 0.00 | -1.29 -1.29", "O6 | 2.30 -0.17 -1.20 | -0.03 0.05 0.02 | 0.00 0.00 | -1.43 -1.43", "O7 | 2.90 2.33 -0.70 | 0.05 0.01 -0.02 | 0.05 0.00 | -1.39 -1.41", "O8 | 0.39 0.97 1.74 | 0.02 -0.01 -0.03 | 0.00 0.00 | -0.76 -0.76", "O9 | 0.30 2.81 -0.63 | -0.03 0.14 -0.04 | 0.78 0.00 | -0.88 -1.41", "O10 | -2.99 -0.20 -1.13 | -0.02 -0.02 0.02 | 0.00 0.00 | -1.34 -1.34", "O11 | 1.41 1.97 2.03 | 0.01 -0.01 -0.01 | 0.01 0.00 | -0.78 -0.79", "O12 | 2.56 -0.17 1.42 | 0.02 -0.03 0.04 | 0.00 0.00 | -1.38 -1.36", "Hf1 | -3.97 1.26 0.14 | -0.02 0.01 0.00 | 0.00 0.00 | 2.79 2.79", "O13 | -2.22 2.29 -0.68 | -0.11 -0.01 -0.01 | 0.08 0.00 | -1.33 -1.36", "Zr1 | 0.93 3.93 -2.49 | -0.04 -0.07 0.12 | 0.01 0.00 | 2.75 2.74", "Hf2 | -1.48 4.01 0.13 | 0.07 -0.06 -0.05 | 0.00 0.00 | 2.78 2.79", "O14 | 2.48 4.97 -3.71 | 0.03 0.02 -0.01 | 0.00 0.00 | -1.37 -1.37", "O15 | 5.58 2.93 -0.63 | 0.02 0.01 0.00 | 0.00 0.00 | -1.37 -1.38", "O16 | -2.84 4.97 1.37 | 0.01 -0.01 -0.01 | 0.00 0.00 | -1.37 -1.38"]}, "curves_in_HSE06": {"columns": "x | Q in u½Å | the cell's energy in eV above its own minimum, of Mg_Hf–W_Hf(+3) | of Mg_Hf–W_Hf(+2). Brackets mark a point that the curve leaves out, as one charge's electrons are changing their state there or before it, and a dash one that wasn't obtained.", "points": ["-1.61 | -4.43 | 2.620 | 6.739", "-1.19 | -3.29 | 1.409 | 4.910", "-0.78 | -2.16 | 0.602 | 3.374", "-0.38 | -1.05 | 0.143 | 2.117", "0.00 | 0.00 | 0.000 | 1.163", "0.25 | 0.69 | 0.060 | 0.678", "0.50 | 1.38 | 0.235 | 0.313", "0.75 | 2.06 | 0.502 | 0.082", "1.00 | 2.75 | (0.769) | 0.000", "1.33 | 3.66 | (0.983) | 0.159", "1.64 | 4.50 | – | 0.622", "1.93 | 5.32 | – | 1.424", "2.23 | 6.14 | – | 2.628"]}, "host_crystal": {"primitive_cell_Å": ["0.0000 5.0511 0.0000", "-0.0077 0.0000 5.0781", "5.2654 0.0000 -0.0080"], "supercell_matrix": [[-2, 1, -1], [1, -2, -1], [-1, -2, 1]], "nearest_image_Å": 12.5, "means_over_directions_in_r²SCAN": {"optical_permittivity": 4.88, "static_permittivity": 23.6, "mean_longitudinal_optical_phonon_meV": 83}, "masses_of_one_band_and_valley_in_HSE06": {"electron": {"density_of_states": 1.8, "harmonic_mean": 1.8}, "hole": {"density_of_states": 2.5, "harmonic_mean": 1.7}}}, "notes_on_the_results": {"notes_with_values_in_HSE06_unless_they_name_another_method": ["This Mg_Hf–W_Hf(+3) lies 0.05 eV above the lowest that was found at that charge. The level between the two charges' lowest states is at 0.23 eV from the valence band's edge.", "This Mg_Hf–W_Hf(+2) lies 0.35 eV above the lowest that was found at that charge, and so is metastable. The level between the two charges' lowest states is at 0.23 eV from the valence band's edge.", "In r²SCAN the level lies outside the gap, so one of the two charges would give up its carrier to a band.", "With no defect, this host traps two holes in HSE06 as an O–O bond, and this level is little deeper than that, if at all. "]}, "run_times": ["HSE06 relaxation and search for lower electronic states in our DFT code, 3 runs (144 atoms): 30 to 55 s each on one H100.", "HSE06 in our DFT code: both charges' relaxations, the points of both curves, and the searches for lower electronic states (144 atoms): 210 s on one H100.", "HSE06 relaxation of the perfect supercell, and band edges in the primitive cell, in our DFT code (144 atoms): 24 s on one H200.", "HSE06 electron–phonon couplings with the band edges in our DFT code (144 atoms): 142 s on one H100.", "DD-r²SCAN in our DFT code: both charges' relaxations, the points of both curves, and the searches for lower electronic states (144 atoms): 338 s on one H100.", "DD-r²SCAN relaxation of the perfect supercell, and band edges in the primitive cell, in our DFT code (144 atoms): 24 s on one H200.", "HISS in our DFT code: both charges' relaxations, the points of both curves, and the searches for lower electronic states (144 atoms): 395 s on one H100.", "HISS relaxation of the perfect supercell, and band edges in the primitive cell, in our DFT code (144 atoms): 34 s on one H200.", "r²SCAN in our DFT code: both charges' relaxations, the points of both curves, and the searches for lower electronic states (144 atoms): 1,163 s on 32 vCPUs (Intel Xeon Platinum 8488C).", "r²SCAN relaxation of the perfect supercell, and band edges in the primitive cell, in our DFT code (144 atoms): 17 s on 32 vCPUs (AMD EPYC)."]}